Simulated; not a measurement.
{"formula": "CaMgPd2", "space_group": "P4/mmm", "property": "optical response and colour of a metal", "method": {"name": "r²SCAN", "program": "dft", "known_error": "In our tests on 21 metals, its reflectance near 633 nm missed the measured one by 4 percentage points in the median, but by 19 to 28 in copper, TiN and AuAl₂, and in an earlier test by 38 in VN."}, "notes": ["The spectrum is that of independent particles, without local fields or spin–orbit coupling. The free electrons' damping isn't calculated, but taken as 0.1 eV. The transitions between bands are smeared by 0.1 eV, and their lifetimes, which would smooth peaks and dips, are left out.", "A reflectance is a flat surface's at normal incidence, and the colour is that of its mirror reflection in daylight. They and ε are means over polarisations. The film is free-standing and has that mean ε, and the sunlight is AM1.5G. The sphere is far smaller than the wavelength, and a value for a range is a mean over photon energy.", "The lowest plasmon is taken as the first energy at which ε₁ rises through zero with an ε₂ under 2, or under 5 if that zero is sharp. The strongest peak of energy loss can lie far higher. Over 8 eV ε₁ often grazes zero, so the plasmon can be many eV wide, and another zero could have counted. Its energy hasn't been tested against measurement."], "values": {"unscreened_plasma_energy_of_free_electrons_eV": 6.02, "least_unscreened_plasma_energy_over_polarisations_eV": 5.53, "polarisation_of_plasmon_and_onset": "across c", "lowest_plasmon_eV": 8.68, "interband_onset_eV": null, "reflectance_percent": {"450 nm": 55, "550 nm": 67, "633 nm": 64, "650 nm": 65}, "permittivity_at_633_nm": {"ε1": -8.7, "ε2": 11}, "interband_ε2": {"0.5 eV": 43, "0.75 eV": 42, "1 eV": 20, "1.25 eV": 10, "1.5 eV": 7.5, "2 eV": 10, "3 eV": 5.2, "5 eV": 4.4}, "plasmonic_quality_−ε1/ε2_at_633_nm": 0.81, "colour_CIELAB": {"L*": 85, "a*": -4, "b*": 9, "C*": 10}, "sunlight_absorbed_by_an_opaque_piece_percent": 27, "daylight_through_a_10_nm_film_percent": 41, "width_of_hyperbolic_range_eV": 0.0, "absorption_of_a_small_sphere_in_water_um2_per_um3": {"400 to 700 nm": 36, "700 to 1350 nm": 4.6}, "mean_interband_ε2_from_800_to_2500_nm": 23}, "structure": {"cell": {"a": 3.296, "c": 6.816}, "sites": [["Ca", "1a", 0, 0, 0], ["Mg", "1b", 0, 0, 0.5], ["Pd", "2h", 0.5, 0.5, 0.2839]], "relaxed_in": "r²SCAN", "starting_structure": "a calculated one from the Alexandria database"}, "ground_state": {"method": "r²SCAN", "program": "dft", "energy_above_hull_meV_per_atom": 50, "magnetic_order": "none"}, "notes_on_the_results": {"notes": ["The free electrons' plasma energy is 6.02 eV (6.3 across c and 5.5 along c). The plasmon is given for light polarised across c, where the crystal conducts best. With the transitions between bands, the lowest plasmon lies at 8.68 eV, where that polarisation's ε₁ rises through zero and ε₂, with the free electrons' part, is 1.5.", "Up to 8 eV, the mean ε₂ of the transitions between bands has local peaks of 10 at 2.0 eV and 3.7 at 6.9 eV. For light polarised across c, the ε₂ of the transitions between bands is already over 1 at 0.3 eV, the lowest energy that is looked at, so no onset is given. A clear window, in which it stays under 1 just above the plasmon, is looked for only where the plasmon lies under 5 eV.", "At 633 nm, depending on the polarisation, it reflects 67% across c and 59% along c, a contrast of 8 points.", "The absorption of a small sphere of it in water has no strong, clear peak between 0.5 and 5 eV, but rises to 86 μm² per μm³ by 5 eV. The sphere's plasmon needs ε₁ near −3.5 and a small ε₂.", "From 6.42 eV to 6.93 eV, ε₁ is negative for one polarisation and positive for another, and that is the widest of several such stretches. But to count as hyperbolic it has to be larger in size than ε₂ in both, and no such range is 0.05 eV wide. Within that stretch it comes nearest at 6.88 eV, where ε is −0.37 + 3.0i across c and 0.75 + 5.1i along c."]}, "run_times": {"this_property": ["r²SCAN single point with independent-particle optics (4 atoms, 784 k-points, 196-point k-mesh for the optics, 67 bands, k·p interpolation between the k-points): 31 s on 4 vCPUs (AMD EPYC)."]}}